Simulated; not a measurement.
{"formula": "ZrSiO4", "space_group": "I4_1/amd", "property": "the gap's shift by zero-point motion and by warming, and its slope", "method": {"name": "the gap with temperature, starting from the crystal as relaxed in r²SCAN", "program": "VASP 6.6.1; our DFT code; the learned potential PET-OMAD; the learned potential PET-MAD", "settings": {"functional": "r2SCAN"}, "run_in": "r²SCAN", "by_quantity": ["band gap: r²SCAN's gap plus its shift to 300 K, by r²SCAN's harmonic phonons, and in part a learned potential's expansion of a structure that it relaxed and DFT didn't", "slope of the gap with temperature, zero-point shift of the gap: r²SCAN's harmonic phonons, and in part a learned potential's expansion of a structure that it relaxed and DFT didn't"], "in_general": "Second-order perturbation theory (Allen, Heine and Cardona, non-adiabatic) shifts the ground state's band edges by PBEsol's or r²SCAN's harmonic phonons, corrected for long polar waves. Thermal expansion comes from a learned potential, which relaxes the crystal itself, and its effect from the ground state's method. Anharmonicity, spin–orbit coupling and excitons are omitted. PBE's zero-point shifts mostly lie within 25% of measured ones (Miglio and others, 2020), and slopes are usually too gentle. A run that names no functional takes r²SCAN where the tool allows that for the crystal, and otherwise PBEsol. In our tests on 15 crystals, r²SCAN's zero-point shifts were 40% over measured ones at the median. PBEsol's shifts are ABINIT's or Quantum ESPRESSO 7.5's, with our own pseudopotentials. r²SCAN's are VASP's, from displaced supercells. Our scripts join the sums and work out α, the expansion, supercells' force constants and, outside ABINIT, the longest waves."}, "values": {"zero-point_shift_of_the_gap_with_r²SCAN's_phonons_in_meV": -666, "shift_of_the_gap_at_300_K_from_the_static_crystal's_with_r²SCAN's_phonons_in_meV": -747, "change_of_the_gap_with_temperature_near_300_K_with_r²SCAN's_phonons_in_meV/K": -0.595, "change_of_the_gap_with_temperature_near_300_K_at_a_fixed_lattice_with_r²SCAN's_phonons_in_meV/K": -0.543, "zero-point_shift_of_the_gap_at_a_fixed_lattice_with_r²SCAN's_phonons_in_meV": -630, "shift_of_the_gap_at_300_K_at_a_fixed_lattice_with_r²SCAN's_phonons_in_meV": -703, "band_gap_at_300_K_with_r²SCAN's_phonons_in_eV": 4.49, "Fröhlich_coupling_α_of_the_more_strongly_coupled_carrier_with_r²SCAN's_phonons": 4.7}, "structure": {"origin_choice": 2, "cell": {"a": 6.624, "c": 5.988}, "sites": [["Zr", "4a", 0, 0.75, 0.125], ["Si", "4b", 0, 0.25, 0.375], ["O", "16h", 0, 0.066, 0.1959]], "relaxed_in": "r²SCAN", "starting_structure": "a measured one from the Crystallography Open Database"}, "notes_on_the_results": {"notes": ["The gap with temperature, by the non-adiabatic theory of Allen, Heine and Cardona in VASP, with r²SCAN's electrons and harmonic phonons in the ground state's own cell. Between the ground state's band edges this calculation has a gap of 5.24 eV.", "At a fixed lattice, zero-point motion moves the valence edge (at Γ) by +295 meV and the conduction edge (at a point near k = (0.42, 0.39, 0.45)) by −335, and so the gap by −630. At 300 K these are +336, −367 and −703 meV.", "For comparison, the long-range field of polar phonons alone would bind a hole by 321 meV (α = 3.9, with ⟨√m⟩² = 2.9 electron masses), and an electron by 385 meV (α = 4.7, with ⟨√m⟩² = 4.1 electron masses). That is Fröhlich's αħω, with ε∞ = 3.9, ε₀ = 12.2 and a mean polar phonon of 82 meV. The Born charges and ε∞ are by perturbation theory in our DFT code, with r²SCAN.", "The phonons' mean energy is 59 meV. The atoms' root mean square displacements along one axis at 0 and 300 K are, in pm: O 5.3 and 7.2; Si 3.8 and 5.3; Zr 3.0 and 5.1.", "The thermal expansion is by the quasi-harmonic approximation to first order, in the learned potential PET-OMAD, on a structure that the potential relaxed and DFT didn't. Put on the ground state's own cell, it changes the volume by +0.60% at 0 K and +0.73% at 300 K, by which temperature it has changed a by +0.20% and c by +0.32%. In r²SCAN that moves the gap by −36 and −43 meV, with a slope of −0.052 meV/K near 300 K. A second learned potential, PET-MAD, gives its own expansion, likewise of a structure that it relaxed, by which the gap in r²SCAN moves by −38 and −46 meV, with a slope of −0.058 meV/K. Such potentials' expansions are typically 10 to 20% off measurement, and they often err on which axis expands more.", "In all, the gap lies −666 meV from the static crystal's at 0 K, and −747 meV at 300 K. Near 300 K it changes by −0.595 meV/K: −0.543 by vibrations and −0.052 by expansion. With r²SCAN's static gap of 5.24 eV, that leaves 4.49 eV at 300 K.", "The phonons were calculated in one supercell, of 48 atoms and with one wave vector for its electrons, and interpolated to a mesh of 16×16×16, with a correction for longer polar waves. Halving that mesh moves the shifts at 0 and 300 K by 4 and 2 meV, and the slope by 0.02 meV/K. The sum's broadening, of 20 meV, makes the polar phonons' part of the slope a tenth or two too steep. The conduction edge's shift was taken 0.07 Å⁻¹ from it, at the nearest point that the sums' meshes hold, which makes it less sure."], "on_the_method": {"caveats": ["A second learned potential, PET-MAD, gives its own expansion, likewise of a structure that it relaxed, by which the gap in r²SCAN moves by −38 and −46 meV, with a slope of −0.058 meV/K. Such potentials' expansions are typically 10 to 20% off measurement, and they often err on which axis expands more."]}}, "run_times": {"this_calculation": ["Our DFT code, r²SCAN single point, 8 runs (12 atoms): from 2 s (4×4×4 k-mesh) to 9 s (7×7×7 k-mesh) on 4 vCPUs (AMD EPYC), summing to 42 s.", "Our DFT code, r²SCAN DFPT permittivity and Born charges with their ground state (12 atoms, 4×4×4 k-mesh): 45 s on 4 vCPUs (AMD EPYC).", "The learned potential PET-OMAD, relaxation, and quasi-harmonic phonons in supercells (12-atom unit cell): 1.8 min on 4 vCPUs (AMD EPYC).", "Our DFT code, r²SCAN single point with band energies, 9 runs (12 atoms, 4×4×4 k-mesh): from 4 s to 7 s (both of those: bands at 40 k-points) on 4 vCPUs (AMD EPYC), summing to 47 s.", "The learned potential PET-MAD, relaxation, and quasi-harmonic phonons in supercells (12-atom unit cell): 2.5 min on 4 vCPUs (AMD EPYC)."]}}